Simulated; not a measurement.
{"formula": "Ba3CaRu2O9", "space_group": "P6_3/mmc", "property": "shifts of the vibrations at Γ with pressure", "method": {"name": "harmonic modes at Γ, from force constants by displacements in r²SCAN, in cells with 2% less and more volume, with the shape and atoms relaxed, in the same magnetic order", "program": "The DFT code, with our own scripts for the modes and their slopes", "known_error": "We haven't tested a magnet's slopes against measurement, but in 14 insulators without moments, half of 62 measured slopes, all under 10 cm⁻¹ per GPa, were met within 0.4."}, "notes": ["A Grüneisen parameter is −d ln ν/d ln V, and a slope is that times the frequency over the bulk modulus, both at zero pressure and 0 K.", "A line whose frequency is imaginary or zero is given no shift.", "Under 50 cm⁻¹ neither a Grüneisen parameter nor a slope counts as a value, since a small error in the forces can change them much.", "In our tests, two codes' Grüneisen parameters differed by up to 0.15 for lines above 170 cm⁻¹, and mostly by up to 0.4 for those from 90 to 150, and none under 90 was compared. For a line near 90 cm⁻¹ that pressure softens fast, they were −5.9 and −4.4.", "Polar modes are taken at their transverse frequencies.", "A negative frequency is an imaginary one.", "The remaining notes are on the crystal's structure and ground state.", "r²SCAN can choose the wrong magnetic order, or give one to a crystal that really has none."], "caution": "Some of these results are doubtful; see the notes after them.", "structure": {"cell": {"a": 5.906, "c": 14.592}, "sites": [["Ba", "2b", 0, 0, 0.25], ["Ba", "4f", "1/3", "2/3", 0.0954], ["Ca", "2a", 0, 0, 0], ["Ru", "4f", "1/3", "2/3", 0.6585], ["O", "6h", 0.5155, 0.031, 0.25], ["O", "12k", 0.1779, 0.3558, 0.5896]], "relaxed_in": "r²SCAN", "starting_structure": "a measured one from the Crystallography Open Database"}, "values": {"highest_mode_slope_cm-1_per_GPa": 7.3, "highest_mode_gruneisen_parameter": 0.94, "least_gruneisen_parameter_of_modes_from_50_cm-1": -2.0, "modes": [{"frequency_cm-1": -22, "symmetry": "A2g", "allowed_in": "neither Raman nor infrared", "gruneisen_parameter": null, "slope_cm-1_per_GPa": null, "kinetic_energy_and_motion": "O 100%; turns Ru₂O₉ groups"}, {"frequency_cm-1": 34, "symmetry": "E1g", "allowed_in": "Raman", "gruneisen_parameter": null, "slope_cm-1_per_GPa": null, "kinetic_energy_and_motion": "O 72%, Ru 19%; turns Ru₂O₉ groups"}, {"frequency_cm-1": 46, "symmetry": "E2u", "allowed_in": "neither Raman nor infrared", "gruneisen_parameter": null, "slope_cm-1_per_GPa": null, "kinetic_energy_and_motion": "O 37%, Ba 36%, Ru 21%; turns Ru₂O₉ groups"}, {"frequency_cm-1": 58, "symmetry": "B1g", "allowed_in": "neither Raman nor infrared", "gruneisen_parameter": 5.4, "slope_cm-1_per_GPa": 3.0, "kinetic_energy_and_motion": "Ba 98%"}, {"frequency_cm-1": 58, "symmetry": "E2g", "allowed_in": "Raman", "gruneisen_parameter": 2.0, "slope_cm-1_per_GPa": 1.1, "kinetic_energy_and_motion": "Ba 73%"}, {"frequency_cm-1": 63, "symmetry": "A2u", "allowed_in": "infrared", "gruneisen_parameter": 7.2, "slope_cm-1_per_GPa": 4.4, "kinetic_energy_and_motion": "Ba 68%, O 15%"}, {"frequency_cm-1": 70, "symmetry": "A1g", "allowed_in": "Raman", "gruneisen_parameter": 4.4, "slope_cm-1_per_GPa": 3.0, "kinetic_energy_and_motion": "Ba 99%"}, {"frequency_cm-1": 81, "symmetry": "B2u", "allowed_in": "neither Raman nor infrared", "gruneisen_parameter": 2.7, "slope_cm-1_per_GPa": 2.1, "kinetic_energy_and_motion": "Ba 98%"}, {"frequency_cm-1": 88, "symmetry": "B1u", "allowed_in": "neither Raman nor infrared", "gruneisen_parameter": 3.8, "slope_cm-1_per_GPa": 3.2, "kinetic_energy_and_motion": "O 100%; turns Ru₂O₉ groups"}, {"frequency_cm-1": 92, "symmetry": "E1u", "allowed_in": "infrared", "gruneisen_parameter": 2.7, "slope_cm-1_per_GPa": 2.4, "kinetic_energy_and_motion": "Ba 96%"}, {"frequency_cm-1": 93, "symmetry": "E1g", "allowed_in": "Raman", "gruneisen_parameter": 3.4, "slope_cm-1_per_GPa": 3.1, "kinetic_energy_and_motion": "Ba 89%"}, {"frequency_cm-1": 94, "symmetry": "E2u", "allowed_in": "neither Raman nor infrared", "gruneisen_parameter": 4.3, "slope_cm-1_per_GPa": 3.9, "kinetic_energy_and_motion": "Ba 62%, O 29%"}, {"frequency_cm-1": 95, "symmetry": "B1g", "allowed_in": "neither Raman nor infrared", "gruneisen_parameter": 2.2, "slope_cm-1_per_GPa": 2.0, "kinetic_energy_and_motion": "Ba 100%"}, {"frequency_cm-1": 97, "symmetry": "A2u", "allowed_in": "infrared", "gruneisen_parameter": 2.6, "slope_cm-1_per_GPa": 2.5, "kinetic_energy_and_motion": "Ba 79%"}, {"frequency_cm-1": 97, "symmetry": "E2g", "allowed_in": "Raman", "gruneisen_parameter": 2.6, "slope_cm-1_per_GPa": 2.5, "kinetic_energy_and_motion": "Ba 97%"}, {"frequency_cm-1": 104, "symmetry": "E1u", "allowed_in": "infrared", "gruneisen_parameter": 4.1, "slope_cm-1_per_GPa": 4.2, "kinetic_energy_and_motion": "Ba 49%, O 28%, Ru 21%"}, {"frequency_cm-1": 108, "symmetry": "E2g", "allowed_in": "Raman", "gruneisen_parameter": 3.1, "slope_cm-1_per_GPa": 3.2, "kinetic_energy_and_motion": "O 57%, Ba 27%, Ru 16%"}, {"frequency_cm-1": 132, "symmetry": "B2g", "allowed_in": "neither Raman nor infrared", "gruneisen_parameter": 1.8, "slope_cm-1_per_GPa": 2.2, "kinetic_energy_and_motion": "O 100%; bends Ru₂O₉ groups"}, {"frequency_cm-1": 135, "symmetry": "B1g", "allowed_in": "neither Raman nor infrared", "gruneisen_parameter": 1.7, "slope_cm-1_per_GPa": 2.2, "kinetic_energy_and_motion": "Ru 71%, O 28%; shifts Ru₂O₉ groups"}, {"frequency_cm-1": 155, "symmetry": "E2g", "allowed_in": "Raman", "gruneisen_parameter": 1.1, "slope_cm-1_per_GPa": 1.6, "kinetic_energy_and_motion": "O 71%, Ru 27%; bends Ru₂O₉ groups"}, {"frequency_cm-1": 165, "symmetry": "B2u", "allowed_in": "neither Raman nor infrared", "gruneisen_parameter": -2.0, "slope_cm-1_per_GPa": -3.1, "kinetic_energy_and_motion": "Ru 56%, O 22%, Ca 21%; bends Ru₂O₉ groups"}, {"frequency_cm-1": 168, "symmetry": "A1u", "allowed_in": "neither Raman nor infrared", "gruneisen_parameter": 1.5, "slope_cm-1_per_GPa": 2.5, "kinetic_energy_and_motion": "O 100%; bends Ru₂O₉ groups"}, {"frequency_cm-1": 170, "symmetry": "E1u", "allowed_in": "infrared", "gruneisen_parameter": 0.32, "slope_cm-1_per_GPa": 0.5, "kinetic_energy_and_motion": "O 94%; bends Ru₂O₉ groups"}, {"frequency_cm-1": 205, "symmetry": "A1g", "allowed_in": "Raman", "gruneisen_parameter": -1.66, "slope_cm-1_per_GPa": -3.3, "kinetic_energy_and_motion": "Ru 77%, O 23%; bends Ru₂O₉ groups"}, {"frequency_cm-1": 222, "symmetry": "E2u", "allowed_in": "neither Raman nor infrared", "gruneisen_parameter": 0.44, "slope_cm-1_per_GPa": 0.9, "kinetic_energy_and_motion": "O 49%, Ru 29%, Ca 21%; bends Ru₂O₉ groups"}, {"frequency_cm-1": 237, "symmetry": "A2g", "allowed_in": "neither Raman nor infrared", "gruneisen_parameter": 1.19, "slope_cm-1_per_GPa": 2.7, "kinetic_energy_and_motion": "O 100%; bends Ru₂O₉ groups"}, {"frequency_cm-1": 237, "symmetry": "E1g", "allowed_in": "Raman", "gruneisen_parameter": 0.63, "slope_cm-1_per_GPa": 1.4, "kinetic_energy_and_motion": "Ru 66%, O 34%; bends Ru₂O₉ groups"}, {"frequency_cm-1": 243, "symmetry": "B1u", "allowed_in": "neither Raman nor infrared", "gruneisen_parameter": 1.18, "slope_cm-1_per_GPa": 2.8, "kinetic_energy_and_motion": "O 100%; bends Ru₂O₉ groups"}, {"frequency_cm-1": 278, "symmetry": "E1u", "allowed_in": "infrared", "gruneisen_parameter": 1.34, "slope_cm-1_per_GPa": 3.6, "kinetic_energy_and_motion": "Ca 82%, O 16%"}, {"frequency_cm-1": 284, "symmetry": "A2u", "allowed_in": "infrared", "gruneisen_parameter": 1.42, "slope_cm-1_per_GPa": 3.9, "kinetic_energy_and_motion": "Ca 81%, O 18%"}, {"frequency_cm-1": 284, "symmetry": "E2u", "allowed_in": "neither Raman nor infrared", "gruneisen_parameter": 0.84, "slope_cm-1_per_GPa": 2.3, "kinetic_energy_and_motion": "O 81%, Ca 19%; bends Ru₂O₉ groups"}, {"frequency_cm-1": 297, "symmetry": "E1u", "allowed_in": "infrared", "gruneisen_parameter": 0.84, "slope_cm-1_per_GPa": 2.4, "kinetic_energy_and_motion": "O 89%; bends Ru₂O₉ groups"}, {"frequency_cm-1": 303, "symmetry": "E2u", "allowed_in": "neither Raman nor infrared", "gruneisen_parameter": 1.51, "slope_cm-1_per_GPa": 4.4, "kinetic_energy_and_motion": "Ca 53%, Ru 34%"}, {"frequency_cm-1": 309, "symmetry": "B2u", "allowed_in": "neither Raman nor infrared", "gruneisen_parameter": 0.87, "slope_cm-1_per_GPa": 2.6, "kinetic_energy_and_motion": "Ca 61%, Ru 26%"}, {"frequency_cm-1": 319, "symmetry": "E1g", "allowed_in": "Raman", "gruneisen_parameter": 0.74, "slope_cm-1_per_GPa": 2.3, "kinetic_energy_and_motion": "O 92%; bends Ru₂O₉ groups"}, {"frequency_cm-1": 321, "symmetry": "E2g", "allowed_in": "Raman", "gruneisen_parameter": 0.65, "slope_cm-1_per_GPa": 2.0, "kinetic_energy_and_motion": "O 95%; bends Ru₂O₉ groups"}, {"frequency_cm-1": 331, "symmetry": "A2u", "allowed_in": "infrared", "gruneisen_parameter": 0.8, "slope_cm-1_per_GPa": 2.5, "kinetic_energy_and_motion": "O 63%, Ru 28%; bends Ru₂O₉ groups"}, {"frequency_cm-1": 359, "symmetry": "A1g", "allowed_in": "Raman", "gruneisen_parameter": 0.43, "slope_cm-1_per_GPa": 1.5, "kinetic_energy_and_motion": "O 92%; bends Ru₂O₉ groups"}, {"frequency_cm-1": 359, "symmetry": "B1g", "allowed_in": "neither Raman nor infrared", "gruneisen_parameter": 0.57, "slope_cm-1_per_GPa": 2.0, "kinetic_energy_and_motion": "O 91%; bends Ru₂O₉ groups"}, {"frequency_cm-1": 363, "symmetry": "B2u", "allowed_in": "neither Raman nor infrared", "gruneisen_parameter": 0.48, "slope_cm-1_per_GPa": 1.7, "kinetic_energy_and_motion": "O 83%, Ca 16%; bends Ru₂O₉ groups"}, {"frequency_cm-1": 365, "symmetry": "E2g", "allowed_in": "Raman", "gruneisen_parameter": -0.13, "slope_cm-1_per_GPa": -0.5, "kinetic_energy_and_motion": "O 86%; bends Ru₂O₉ groups"}, {"frequency_cm-1": 370, "symmetry": "E1u", "allowed_in": "infrared", "gruneisen_parameter": 0.0, "slope_cm-1_per_GPa": 0.0, "kinetic_energy_and_motion": "O 80%, Ru 16%; bends Ru₂O₉ groups"}, {"frequency_cm-1": 416, "symmetry": "E1g", "allowed_in": "Raman", "gruneisen_parameter": 0.82, "slope_cm-1_per_GPa": 3.3, "kinetic_energy_and_motion": "O 100%; stretches Ru–O antisymmetrically"}, {"frequency_cm-1": 416, "symmetry": "E2u", "allowed_in": "neither Raman nor infrared", "gruneisen_parameter": 0.8, "slope_cm-1_per_GPa": 3.2, "kinetic_energy_and_motion": "O 100%; stretches Ru–O antisymmetrically"}, {"frequency_cm-1": 489, "symmetry": "E2g", "allowed_in": "Raman", "gruneisen_parameter": 1.35, "slope_cm-1_per_GPa": 6.4, "kinetic_energy_and_motion": "O 85%; stretches Ru–O"}, {"frequency_cm-1": 489, "symmetry": "E1u", "allowed_in": "infrared", "gruneisen_parameter": 1.36, "slope_cm-1_per_GPa": 6.4, "kinetic_energy_and_motion": "O 84%, Ru 16%; stretches Ru–O"}, {"frequency_cm-1": 496, "symmetry": "A2u", "allowed_in": "infrared", "gruneisen_parameter": 0.55, "slope_cm-1_per_GPa": 2.6, "kinetic_energy_and_motion": "O 82%, Ru 16%; stretches Ru–O"}, {"frequency_cm-1": 554, "symmetry": "B1g", "allowed_in": "neither Raman nor infrared", "gruneisen_parameter": 0.21, "slope_cm-1_per_GPa": 1.1, "kinetic_energy_and_motion": "O 86%; stretches Ru–O"}, {"frequency_cm-1": 566, "symmetry": "A1g", "allowed_in": "Raman", "gruneisen_parameter": 0.85, "slope_cm-1_per_GPa": 4.6, "kinetic_energy_and_motion": "O 89%; stretches Ru–O symmetrically"}, {"frequency_cm-1": 568, "symmetry": "B2u", "allowed_in": "neither Raman nor infrared", "gruneisen_parameter": 0.85, "slope_cm-1_per_GPa": 4.7, "kinetic_energy_and_motion": "O 88%; stretches Ru–O symmetrically"}, {"frequency_cm-1": 639, "symmetry": "E1g", "allowed_in": "Raman", "gruneisen_parameter": 1.23, "slope_cm-1_per_GPa": 7.6, "kinetic_energy_and_motion": "O 93%; stretches Ru–O antisymmetrically"}, {"frequency_cm-1": 647, "symmetry": "E2g", "allowed_in": "Raman", "gruneisen_parameter": 1.17, "slope_cm-1_per_GPa": 7.3, "kinetic_energy_and_motion": "O 90%; stretches Ru–O antisymmetrically"}, {"frequency_cm-1": 653, "symmetry": "E2u", "allowed_in": "neither Raman nor infrared", "gruneisen_parameter": 1.21, "slope_cm-1_per_GPa": 7.6, "kinetic_energy_and_motion": "O 92%; stretches Ru–O antisymmetrically"}, {"frequency_cm-1": 662, "symmetry": "E1u", "allowed_in": "infrared", "gruneisen_parameter": 1.14, "slope_cm-1_per_GPa": 7.3, "kinetic_energy_and_motion": "O 89%; stretches Ru–O antisymmetrically"}, {"frequency_cm-1": 708, "symmetry": "A2u", "allowed_in": "infrared", "gruneisen_parameter": 0.96, "slope_cm-1_per_GPa": 6.6, "kinetic_energy_and_motion": "O 97%; stretches Ru–O symmetrically"}, {"frequency_cm-1": 764, "symmetry": "B2u", "allowed_in": "neither Raman nor infrared", "gruneisen_parameter": 0.99, "slope_cm-1_per_GPa": 7.3, "kinetic_energy_and_motion": "O 93%; stretches Ru–O symmetrically"}, {"frequency_cm-1": 793, "symmetry": "B1g", "allowed_in": "neither Raman nor infrared", "gruneisen_parameter": 0.97, "slope_cm-1_per_GPa": 7.4, "kinetic_energy_and_motion": "O 94%; stretches Ru–O symmetrically"}, {"frequency_cm-1": 798, "symmetry": "A1g", "allowed_in": "Raman", "gruneisen_parameter": 0.94, "slope_cm-1_per_GPa": 7.3, "kinetic_energy_and_motion": "O 95%; stretches Ru–O symmetrically"}], "bulk_modulus_GPa": 104, "percent_change_of_axes_for_1_percent_of_volume": {"a": 0.31, "c": 0.37}}, "ground_state": {"method": "r²SCAN", "program": "dft", "energy_above_hull_meV_per_atom": 0, "magnetic_order": "antiferromagnetic"}, "notes_on_the_results": {"notes": ["Those differ slightly, which adds to the error of any difference between the runs, and can by itself fail a check.", "The lowest frequency is too near zero to tell whether the crystal would distort, since for such a vibration a real one under 32 cm⁻¹ can't be told from an imaginary one.", "Its harmonic spectrum, by frozen waves, has a mode of 22i cm⁻¹ at Γ, so the crystal may distort at 0 K, and all of this is for the undistorted structure.", "The remaining notes are on the crystal's structure and ground state.", "Without a U, the gap in r²SCAN of a compound with moments on an open d shell can be several times too narrow.", "The ground state leaves out spin–orbit coupling, which is strong on Ru, and can change or remove the moments, and with them the order and any gap."]}, "run_times": {"this_property": ["r²SCAN relaxation in a fixed cell, 5 runs (30 atoms, 147 k-points, spin-polarised): from 50 s (2 steps) to 92 s (6 steps) on 16 vCPUs (AMD EPYC), summing to 6.2 min.", "r²SCAN finite-difference Γ-point phonons with their ground state (30 atoms, 81 k-points, spin-polarised): 8.6 min on 16 vCPUs (AMD EPYC).", "r²SCAN finite-difference Γ-point phonons with their ground state, 3 runs (30 atoms, 324 k-points, spin-polarised): 55 to 92 min each on 16 vCPUs, summing to 3.7 h.", "Together these used 64 vCPU-hours."]}}